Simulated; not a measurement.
{"formula": "Y2SiO5", "space_group": "P2_1/c", "property": "Seebeck coefficient against doping and temperature", "of": {"carriers": "holes"}, "method": {"name": "Boltzmann equation at a constant relaxation time, on HSE06's bands with spin–orbit coupling, as our own script fitted them to its levels and r²SCAN's", "program": "The DFT code and BoltzTraP2 26.3.1", "known_error": "In our only tests with gaps over 1 eV in r²SCAN, on three oxides and TiCoSb, whose gaps reach 2.2 eV, it fell short of all 14 measured coefficients, typically by a third. Our checks add no k-points between the lines that a note describes, so a value can occasionally be off by several times what they show, above all where many bands cross near an edge, as in a supercell."}, "notes": ["Each mass is that of one parabolic band with as many holes and the same conductivity or Seebeck coefficient.", "While one sign of carrier conducts, the coefficient depends on how the relaxation time changes with energy, and not on its length. The second set of values has scattering in proportion to the density of states, which in doped crystals missed measurements by more, nearly always falling short, and sometimes had the wrong sign.", "The highest power factor is sought among the dopings of 10¹⁷ to 10²¹ per cm³ that give the coefficient the carriers' own sign, and leave the Fermi level within 0.5 eV of the gap.", "Doping only moves the Fermi level in the static crystal's bands, which is crude at 10²¹ per cm³. Phonon drag and polarons are left out, and whether the crystal can be so doped or so heated isn't calculated.", "The remaining notes are on the crystal's structure and ground state.", "The gap in r²SCAN is typically 20 to 30% too narrow, by our tests."], "caution": "Some of these results are doubtful; see the notes after them.", "values": {"net_doping_per_cm3": [1e+18, 1e+19, 1e+20, 1e+21], "seebeck_coefficient_microvolt_per_K": {"300 K": [703, 505, 306, 112], "600 K": [754, 555, 357, 157], "900 K": [786, 588, 389, 190]}, "seebeck_coefficient_with_scattering_by_density_of_states_microvolt_per_K": {"300 K": [681, 482, 284, 85], "600 K": [729, 530, 331, 129], "900 K": [761, 563, 364, 163]}, "seebeck_coefficient_by_axis_microvolt_per_K": {"best conducting": {"300 K": [703, 505, 306, 109], "600 K": [751, 552, 353, 152], "900 K": [780, 582, 383, 183]}, "second": {"300 K": [703, 505, 307, 113], "600 K": [755, 556, 358, 158], "900 K": [786, 588, 389, 189]}, "third": {"300 K": [null, null, null, 181], "600 K": [837, 638, 441, 252], "900 K": [891, 693, 495, 299]}}, "conductivity_over_relaxation_time_1e18_per_ohm_m_s": {"300 K": [0.0084, 0.084, 0.83, 7.3], "600 K": [0.0056, 0.056, 0.56, 4.8], "900 K": [0.0038, 0.038, 0.37, 3.3]}, "conductivity_over_relaxation_time_by_axis_1e18_per_ohm_m_s": {"best conducting": {"300 K": [0.016, 0.16, 1.6, 14], "600 K": [0.011, 0.11, 1.1, 9.0], "900 K": [0.007, 0.07, 0.69, 6.1]}, "second": {"300 K": [0.0087, 0.087, 0.86, 7.6], "600 K": [0.0059, 0.059, 0.58, 5.0], "900 K": [0.0039, 0.039, 0.39, 3.4]}, "third": {"300 K": [null, null, null, 0.3], "600 K": [0.00036, 0.0036, 0.036, 0.37], "900 K": [0.00038, 0.0038, 0.038, 0.38]}}, "fermi_level_below_the_valence_band_top_eV": {"300 K": [-0.16, -0.1, -0.04, 0.04], "600 K": [-0.37, -0.25, -0.13, 0.01], "900 K": [-0.6, -0.42, -0.24, -0.05]}, "conductivity_mass_in_electron_masses": {"300 K": [3.3, 3.4, 3.4, 3.8], "600 K": [5.0, 5.0, 5.1, 5.9], "900 K": [7.5, 7.5, 7.6, 8.5]}, "seebeck_mass_in_electron_masses": {"300 K": [5.1, 5.1, 5.0, 4.1], "600 K": [3.8, 3.8, 3.7, 3.3], "900 K": [3.2, 3.2, 3.2, 2.9]}, "highest_power_factor_over_relaxation_time_1e10_W_per_m_K2_s": {"300 K": 11, "600 K": 13, "900 K": 12}, "doping_at_that_power_factor_per_cm3": {"300 K": 4e+20, "600 K": 7e+20, "900 K": 9e+20}, "seebeck_coefficient_at_that_power_factor_microvolt_per_K": {"300 K": 179, "600 K": 194, "900 K": 200}, "gap_of_these_bands_eV": 6.52}, "structure": {"cell": {"a": 9.051, "b": 6.872, "c": 6.689, "beta": 106.13}, "sites": [["Y", "4e", 0.0268, 0.1253, 0.2325], ["Y", "4e", 0.3763, 0.1394, 0.0621], ["Si", "4e", 0.2995, 0.5884, 0.0277], ["O", "4e", 0.1153, 0.6352, 0.9922], ["O", "4e", 0.1139, 0.119, 0.94], ["O", "4e", 0.292, 0.0713, 0.3404], ["O", "4e", 0.3747, 0.0487, 0.728], ["O", "4e", 0.3961, 0.7188, 0.5216]], "relaxed_in": "r²SCAN", "starting_structure": "a calculated one from the Open Quantum Materials Database"}, "ground_state": {"method": "r²SCAN", "program": "dft", "energy_above_hull_meV_per_atom": 12, "magnetic_order": "none"}, "notes_on_the_results": {"notes": ["The bands are r²SCAN's, corrected by a fit to HSE06's own levels at 36 k-points. Near the edges the fit misses a point that is left out of it by about 2 meV, on average.", "The bands have a gap of 6.52 eV, against a gap of 5.41 eV in r²SCAN with spin–orbit coupling.", "Within 0.3 eV of their top, the valence bands have maxima at the zone-boundary point k = (0, 0.5, 0) (one valley, shared by 2 bands), at the zone-boundary point k = (0.5, 0, −0.5) (one valley, 0.15 eV lower), at a point near k = (0.48, 0.28, −0.22) (2 valleys, 0.24 eV lower) and at the zone-boundary point k = (0.5, 0.5, 0) (one valley, 0.28 eV lower). Here k is in the reciprocal axes of the conventional cell. Valleys with a barrier of under 15 meV between them count as one. Where two bands cross, the interpolation can make the crossing look like a valley.", "The sums count the calculated bands' states within 1.2 eV of the band edges, with BoltzTraP2's limit on the Fermi function's argument (fd._FD_XMAX) set to 60. For the second set, our script finds the mean squared velocity at each energy in bins of 0.005 meV, on up to eight randomly shifted k-meshes.", "BoltzTraP2 interpolated the bands from 363 k-points that symmetry leaves distinct, and misses further points near the edges by about 1 meV. The crystal's lattice planes lie up to 8.7 Å apart, so each k-point near a band edge was put on a line of 12 across the zone, at right angles to those planes. As a check, the sums were repeated with lines of half as many, and with a Fourier series that is smoother from one line to the next, each time with other random shifts. That changes the given tables of Seebeck coefficients and conductivities by 5% or less, with a coefficient's size taken as at least 86 μV/K and at most 500. Any that it changes by over 5%, or doesn't give, is null, as is an axis's coefficient wherever its conductivity is. So is any mass or power factor that rests on one, or itself changes by over 10%, or whose best doping isn't settled.", "The values without an axis are for grains of all orientations side by side. In so low a symmetry the axes are the conductivity's principal ones, which are found anew at each doping and temperature. It can conduct under 5% as well along the third as it does at best, so the coefficient there is of little use.", "The remaining notes are on the crystal's structure and ground state.", "The crystal lies 12 meV per atom above another structure of this formula, a measured one (COD 1542007) in space group C2/c."]}, "run_times": {"this_property": ["r²SCAN+SOC single point with band energies, 10 runs (32 atoms, 24 k-points): from 22 s (bands at 6 k-points) to 3.4 min (bands at 61 k-points) on 16 vCPUs, summing to 13 min.", "Gaussian-process model of a hybrid's correction to the bands, 3 runs: 1 to 2 s each on 4 vCPUs (Intel Xeon), summing to 4 s.", "HSE06+SOC single point with band energies, 5 runs (32 atoms, 12 k-points, bands at 6 k-points, light settings): 2.0 to 2.5 min each on 32 vCPUs (AMD EPYC), summing to 11 min.", "BoltzTraP2, band interpolation and Boltzmann transport, 3 runs (32 atoms, 26 bands): from 35 s (363 irreducible k-points) to 37 s (213 irreducible k-points) on 4 vCPUs (AMD EPYC), summing to 1.8 min.", "BoltzTraP2, band interpolation and search for valleys (32 atoms, 26 bands, 124 irreducible k-points): 3 s on 4 vCPUs (AMD EPYC).", "Together these used 9.6 vCPU-hours."]}}